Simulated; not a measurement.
{"formula": "CaOs2O6", "space_group": "P-31m", "property": "magnetic ordering temperature, exchange couplings and magnons", "method": {"name": "r²SCAN linear response, with a classical Monte Carlo", "program": "The DFT code and UppASD 6.0.2", "known_error": "On insulators it came within a fifth of the measured ordering temperature for 10 of 16 in our first test, but within a quarter for only 3 of 11 in a second, where it gave 0.5 to 5 times the measured one."}, "notes": ["The spins are turned slightly, with all the electrons free to relax, and the energy is mapped on E = −Σ J e·e over pairs of unit vectors, so a positive J favours parallel spins.", "The magnons are from linear spin-wave theory without anisotropy.", "The response is on a k-mesh of 108 points, with 192 empty bands and a smearing of 0.05 eV.", "Moments on 4d and 5d elements, here Os, often shrink when they're turned far, which this model leaves out. Of the insulators on which we first tested this response against measurement, only one had such spins.", "The Curie–Weiss temperature is much rougher than an ordering temperature, and can have the wrong sign where couplings compete.", "A coupling's neighbours are the number of such pairs that an atom of its first site has, on average.", "With the same couplings, quantum spins S would have mean-field and Curie–Weiss temperatures (S + 1)/S times as large as these classical ones.", "The values leave out spin–orbit coupling.", "The remaining notes are on the crystal's structure and ground state.", "With spin–orbit coupling a gap in r²SCAN is usually too narrow, so it needn't be nearer the real one than the gap without.", "The magnetic orders were compared without spin–orbit coupling, which is strong on Os, and can change which is lowest.", "r²SCAN can choose the wrong magnetic order, or give one to a crystal that really has none."], "caution": "The crystal's structure or ground state is in some doubt; see the notes after the results.", "structure": {"cell": {"a": 5.237, "c": 4.88}, "sites": [["Ca", "1a", 0, 0, 0], ["Os", "2d", "1/3", "2/3", 0.5], ["O", "6k", 0.3692, 0, 0.2872]], "relaxed_in": "r²SCAN", "starting_structure": "a calculated one from the Open Quantum Materials Database"}, "values": {"neel_temperature_K": 331, "mean_field_temperature_K": 788, "curie_weiss_temperature_K": -1040, "model_keeps_the_order": true, "magnon_bandwidth_meV": 159, "fastest_magnon_speed_km_per_s": 57, "slowest_magnon_speed_km_per_s": 13, "mean_spins_with_what_they_induce_μB": {"Os": 2.39}, "chief_couplings": [{"pair": "Os–Os", "distance_Å": 3.02, "neighbours": 3, "spins": "opposed", "J_meV": -72.5}, {"pair": "Os–Os", "distance_Å": 4.88, "neighbours": 2, "spins": "opposed", "J_meV": -0.8}, {"pair": "Os–Os", "distance_Å": 5.24, "neighbours": 6, "spins": "parallel", "J_meV": -5.1}, {"pair": "Os–Os", "distance_Å": 6.05, "neighbours": 3, "spins": "opposed", "J_meV": -4.5}]}, "ground_state": {"method": "r²SCAN", "program": "dft", "energy_above_hull_meV_per_atom": 6, "magnetic_order": "antiferromagnetic"}, "notes_on_the_results": {"notes": ["In this calculation it is an insulator.", "All of one atom's couplings add up to: Os +204 meV. In such a sum each counts as positive where it favours this order. The model fades them out between 7 and 14 Å, and each sum is of the faded ones, though the chief couplings are given whole. In the model, parallel spins lie 236 meV per spin above this order, with the structure held.", "In the model this order is stable against every small turn, so no spiral, canting or other order lies lower.", "The remaining notes are on the crystal's structure and ground state.", "Without a U, the gap in r²SCAN of a compound with moments on an open d shell can be several times too narrow."]}, "run_times": {"this_property": ["r²SCAN single point (18 atoms, 75 k-points, spin-polarised, light settings): 12 s on 4 vCPUs (Intel Xeon).", "r²SCAN single point with exchange couplings (18 atoms, 108 k-points, spin-polarised): 3.6 min on 16 vCPUs (Intel Xeon).", "UppASD, classical Heisenberg Monte Carlo temperature scan with the model's ground state and spin waves (4 spins and 374 couplings per cell, supercells of some thousands of spins): 79 s on 16 vCPUs (AMD EPYC).", "Together these used 79 vCPU-minutes."]}}